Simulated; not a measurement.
{"formula": "BaCuSb", "space_group": "P6_3/mmc", "property": "Mössbauer parameters", "of": {"nucleus": "121Sb"}, "method": {"name": "r²SCAN+rVV10", "program": "dft", "known_error": "In our tests its isomer shifts missed 16 measured ones by 0.5 mm/s on average, and its quadrupole couplings missed 83 measured ones of various elements, three of them Sb's, by 10% in the median."}, "notes": ["The parameters are for atoms at rest. The coupling is eQVzz, for a tabulated quadrupole moment Q of −543 mb (Stone, IAEA, INDC(NDS)-0833, 2021).", "The isomer shift is against InSb, from the density at the nucleus by a straight line that is fitted to measured shifts. In our tests that line put InSb itself at +0.47 mm/s, and not at zero. How well it ranks similar crystals hasn't been tested.", "Spin–orbit coupling is left out, which can move the gradients at and beside Sb. In our tests it moved some heavy elements' by next to nothing, and Bi's in Bi₂Se₃ by over half."], "caution": "The crystal's structure or ground state is in some doubt; see the notes after the results.", "structure": {"cell": {"a": 4.571, "c": 9.52}, "sites": [["Ba", "2a", 0, 0, 0], ["Cu", "2c", "1/3", "2/3", 0.25], ["Sb", "2d", "1/3", "2/3", 0.75]], "relaxed_in": "r²SCAN+rVV10", "starting_structure": "a calculated one from the Materials Project"}, "values": {"sites": {"Sb": {"isomer_shift_mm_per_s": 1.67, "quadrupole_coupling_mm_per_s": 4.17, "Vzz_1e21_V_per_m2": -9.5, "asymmetry": 0, "Vzz_axis": "along c"}}}, "ground_state": {"method": "r²SCAN+rVV10", "program": "dft", "energy_above_hull_meV_per_atom": 0, "magnetic_order": "none"}, "notes_on_the_results": {"notes": ["By Löwdin's projections, Sb's valence shell holds 1.54 s and 4.06 p electrons, of which the p orbital along the axis of Vzz holds 1.41 electrons, and the two across it 1.33 each on average. These counts move charge from anions to cations, so they compare only between sites with like neighbours, and to about 0.03 electron. So small an imbalance says little about the gradient. In a few test crystals an s electron was worth about −19 mm/s of shift, and a p electron +1.", "The remaining notes are on the crystal's structure and ground state.", "The ground state's bands, in r²SCAN+rVV10, touch or overlap only slightly, and that functional can close a real gap."]}, "run_times": {"this_property": ["r²SCAN+rVV10 single point with electric field gradients (6 atoms, 2,916 k-points): 17 s on 16 vCPUs (AMD EPYC).", "r²SCAN+rVV10 single point with electric field gradients (6 atoms, 1,372 k-points): 9 s on 4 vCPUs (AMD EPYC).", "r²SCAN+rVV10 single point (6 atoms, 726 k-points): 10 s on 4 vCPUs (AMD EPYC).", "Together these used 5.8 vCPU-minutes."]}}